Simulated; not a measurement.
{"formula": "In6Bi", "space_group": "R-3", "property": "surface energy and work function", "of": {"face": "(1 0 -1 0)", "termination": "In, with In at 0.71 Å and In at 1.07 Å beneath it as cut"}, "method": {"name": "r²SCAN on a slab", "program": "dft", "known_error": "In our r²SCAN tests, work functions were 0.2 eV too low on average and up to 0.7 (37 faces of 16 crystals), and five elements' mean surface energies within 21% of measurement; compounds' are untested."}, "notes": ["The surface stress is rough: in our test on one face of a metal, it went from 0.8 to 1.9 N/m with the mesh and the thickness.", "The cut breaks 17.3 In–In (3.20 to 3.45 Å) and 8.7 In–Bi (3.30 Å) bonds per nm², for the two new faces together.", "The slab is bare and stoichiometric. A learned potential (PET-OMat) chose its cut and starting positions, from which r²SCAN relaxed it, with its middle held. A reconstruction may have been missed, and no other thickness was tried.", "The values leave out spin–orbit coupling."], "caution": "Some of these results are doubtful; see the notes after them.", "structure": {"cell": {"a": 14.603, "c": 3.164}, "sites": [["In", "18f", 0.0564, 0.2489, 1.0423], ["Bi", "3a", 0, 0, 0]], "relaxed_in": "r²SCAN", "starting_structure": "a calculated one from the Alexandria database", "slab": {"atoms": 28, "thickness_A": 16.9, "surface_cell": {"a": 3.16, "b": 14.6, "gamma": 90.0}}}, "values": {"surface_energy_J_per_m2": 0.36, "work_function_eV": 3.97, "tensile_surface_stress_averaged_over_directions_N_per_m": -0.1, "outer_atoms_move_out_from_slab_middle_A": {"In": -0.38}}, "ground_state": {"method": "r²SCAN", "program": "dft", "energy_above_hull_meV_per_atom": 52, "magnetic_order": "none"}, "notes_on_the_results": {"notes": ["Relaxing forms new In–In bonds of 3.32 Å in place of severed ones.", "It moves In atoms by up to 1.5 Å, so the values are of a face that has rearranged, and may no longer end as it was cut.", "The atoms of so soft a crystal can stay where the learned potential left them, with forces under the limit, so the outer atoms' moves are unsure.", "The final run, on a finer mesh than the relaxation's, leaves forces of up to 0.15 eV/Å, so the moves are rough.", "Another cut of this face gives 0.35 J/m², as the mean of its two sides.", "Another cut of this face, which the learned potential puts about as low or lower, wasn't calculated to the end or failed a check.", "The remaining notes are on the crystal's structure and ground state.", "The crystal's relaxation moved far from the starting structure."]}, "run_times": {"this_property": ["The learned potential PET-OMat, first guess at the structure, which DFT may not use (7 atoms): 12 s on 4 vCPUs (AMD EPYC).", "The learned potential PET-OMat, screening and relaxations of candidate slabs, 3 runs (at most 112 atoms): from 52 s (1 face) to 4.3 min (14 faces) on 16 vCPUs, summing to 6.5 min.", "r²SCAN relaxation in a fixed cell, 6 runs (cell with vacuum): from 41 s (28 atoms, 25 k-points, 8 steps) to 4.1 min (28 atoms, 36 k-points, 10 steps) on 16 vCPUs, summing to 12 min.", "r²SCAN single point, 10 runs: from 23 s (7 atoms, 1,078 k-points) to 2.3 min (28 atoms, 72 k-points, cell with vacuum) on 16 vCPUs, summing to 10 min.", "Together these used 7.7 vCPU-hours.", "These runs were for 6 cuts of its faces together."]}}